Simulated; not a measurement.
{"formula": "Rb5PuO6", "space_group": "C2/m", "property": "magnetic ground state among collinear orders", "method": {"name": "r²SCAN", "program": "dft", "known_error": "On compounds of Ce, Yb and the actinides in our tests, it told rightly whether a magnet has a net moment or is an antiferromagnet in 29 of 41, and gave moments to 30 of 43 that have no magnetic order."}, "notes": ["The moments are spins alone, and a site's is that within a sphere whose radius is about 0.4 of its atom's shortest bond.", "A label such as O1 counts that element's sites, in the structure's order.", "The values with spin–orbit coupling rest on a further run, with no atom moved and the spins started along c. All the others leave it out. A small change in an actinide's spin doesn't show that the coupling matters little.", "A partly filled 5f shell has several states in r²SCAN, and a calculation can end in one that is up to 0.1 eV per atom above the lowest, with another gap and another ranking of the magnetic orders.", "The moments on plutonium are the spins alone, without the orbital moment, which opposes the spin and is usually as large or larger. The real moments on plutonium, and their order, may be quite different, or they may vanish.", "r²SCAN puts the filled 5f levels of plutonium too high and the empty ones too low, so the real gap may be much wider than r²SCAN's, as it was by 1.5 to 2 eV in our tests of three dioxides.", "With spin–orbit coupling a gap in r²SCAN is usually too narrow, so it needn't be nearer the real one than the gap without."], "caution": "Some of these results are doubtful; see the notes after them.", "structure": {"cell": {"a": 6.796, "b": 11.622, "c": 6.585, "beta": 110.39}, "sites": [["Rb", "2a", 0, 0, 0], ["Rb", "4g", 0, 0.3311, 0], ["Rb", "4h", 0, 0.1658, 0.5], ["Pu", "2d", 0, 0.5, 0.5], ["O", "4i", 0.3222, 0, 0.6897], ["O", "8j", 0.1856, 0.3772, 0.6917]], "relaxed_in": "r²SCAN", "starting_structure": "a calculated one from the Alexandria database"}, "values": {"magnetic_order": "ferromagnetic", "kind_of_order_is_decided_in_this_method": false, "net_moment_μB_per_formula_unit": 1.0, "magnetisation_T": 0.048, "site_moments_μB": {"Pu": 1.21, "O1": -0.07, "O2": -0.07}, "with_spin_orbit": {"sizes_of_spin_moments_μB": {"Pu": 1.11}, "net_spin_moment_μB_per_formula_unit": 0.96}, "without_it_on_the_same_k_points": {"sizes_of_spin_moments_μB": {"Pu": 1.21}, "net_spin_moment_μB_per_formula_unit": 1.0}}, "ground_state": {"method": "r²SCAN", "program": "dft", "energy_above_hull_meV_per_atom": 0}, "notes_on_the_results": {"notes": ["The lowest orders that were compared lie within 1 meV per magnetic atom of each other, so in this method the crystal would order only below about 10 K, if at all, unless other pairs of spins couple more strongly.", "The magnetic order is undecided, since the lowest states are too close to rank with confidence. One of them has opposed spins and no net moment, and the values are for another.", "This is the lowest state found from seven collinear starts. With the full k-points, and relaxed only where that promised a gain, the best other state, in which the share of Pu–Pu pairs that are opposed is none at 6.59 Å and half at 6.73 Å, lies within 0.1 meV per Pu of it."]}}